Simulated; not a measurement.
{"series": "Knocking F, kicked with any ligands of its own, off bare Si(100), with buckled dimers (p(2×2)), along the normal, after a modification (8 in the cell, or 6.8 per nm²)", "what_changes": "the modifier, and with it the site", "about": "These values are gathered from the members' own records, and the series may have further members that aren't given here. A pair of members is compared in the methods that have both. The methods disagree on it if two put it in opposite orders, each by more than any stated margin, and it's otherwise too close to tell if one is within that margin. Signs are counted likewise. A percentage is null where the mean size is within the margin. Agreement between methods doesn't show that they're right.", "quantities": [{"quantity": "the least kick that takes it off, in eV", "methods_and_checks": ["Molecular dynamics in r²SCAN in VASP, on few k-points, with each threshold found to within 3%. Where surfaces are compared, each has one site, chosen for its few bonds to the host, and beside a foreign atom if any is. It needn't be the easiest site. A group's atoms all get the same velocity, and the threshold for a recoil of just one of them could be quite different. A sample was searched again in other functionals. Three thresholds in r²SCAN were checked against electron-beam damage. A threshold's largest part is the energy to free an atom, which was checked by 24 elements' cohesive energies, without zero-point or spin–orbit terms. In r²SCAN those are a mean of 0.36 eV (6%) off, and the differences between elements 0.51 eV (25%), of which 94% have the right sign. The three thresholds meet the marks that were set beforehand, but those differences miss theirs, of 20%, so a comparison between elemental solids is rough."], "members": [{"member": "added F: F from atom 42, with 1 bond to Si", "r²SCAN": 6.79}, {"member": "added HF: F from atom 82, with 1 bond to Si", "note": "F₃Si leaves.", "r²SCAN": 7.09}]}, {"quantity": "the frozen removal energy, in eV", "methods_and_checks": ["In VASP, on few k-points. The energy to take the kicked atoms far away with every atom frozen, theirs and the slab's, as single points on the r²SCAN structure. The slab and the free atoms are each neutral, and each the lowest that a few starting spins led to. The other methods start from r²SCAN's electronic states, and only rVV10 has long-range dispersion. Nothing relaxes, so it's more than a desorption energy. It can't be measured."], "members": [{"member": "added F: F from atom 42, with 1 bond to Si", "r²SCAN": 5.72, "r²SCAN+rVV10": 5.76, "PBEsol": 6.09, "RPBE": 5.5, "HSE06": 5.61}, {"member": "added HF: F from atom 82, with 1 bond to Si", "r²SCAN": 6.73, "r²SCAN+rVV10": 6.76, "PBEsol": 7.03, "RPBE": 6.41, "HSE06": 6.59}], "agreement": {"margin": 0.1, "all methods": {"on_each_member's_sign": {"agree": 2, "disagree": 0}, "on_each_pair's_order": {"agree": 1, "disagree": 0}}, "r²SCAN+rVV10 against r²SCAN": {"on_each_member's_sign": {"agree": 2, "disagree": 0}, "on_each_pair's_order": {"agree": 1, "disagree": 0}, "mean_difference": 0.035, "mean_absolute_difference_as_percent_of_the_mean_size": 0.6, "mean_absolute_difference_in_changes_between_members_as_percent_of_their_mean_size": 1.0}, "PBEsol against r²SCAN": {"on_each_member's_sign": {"agree": 2, "disagree": 0}, "on_each_pair's_order": {"agree": 1, "disagree": 0}, "mean_difference": 0.335, "mean_absolute_difference_as_percent_of_the_mean_size": 5.4, "mean_absolute_difference_in_changes_between_members_as_percent_of_their_mean_size": 6.9}, "RPBE against r²SCAN": {"on_each_member's_sign": {"agree": 2, "disagree": 0}, "on_each_pair's_order": {"agree": 1, "disagree": 0}, "mean_difference": -0.27, "mean_absolute_difference_as_percent_of_the_mean_size": 4.3, "mean_absolute_difference_in_changes_between_members_as_percent_of_their_mean_size": 9.9}, "HSE06 against r²SCAN": {"on_each_member's_sign": {"agree": 2, "disagree": 0}, "on_each_pair's_order": {"agree": 1, "disagree": 0}, "mean_difference": -0.125, "mean_absolute_difference_as_percent_of_the_mean_size": 2.0, "mean_absolute_difference_in_changes_between_members_as_percent_of_their_mean_size": 3.0}}}]}